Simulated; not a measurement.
{"formula": "CeAu3Al7", "space_group": "R-3c", "property": "altermagnetism and spin splitting", "method": {"name": "r²SCAN", "program": "dft", "known_error": "Its classing of a given order agreed with a second analysis for all 137 antiferromagnets in our tests, so it is as sure as the calculated order and structure."}, "notes": ["The values leave out spin–orbit coupling.", "The remaining notes are on the crystal's structure and ground state.", "r²SCAN leaves the 4f electron of trivalent Ce at the Fermi level, which can make an insulator a metal. A partly filled 4f shell has several states in r²SCAN, and a calculation can end in one that is up to 0.1 eV per atom above the lowest.", "r²SCAN can give a metal moments that are too large, or that the real one lacks, and can choose the wrong order."], "caution": "The crystal's structure or ground state is in some doubt; see the notes after the results.", "values": {"is_altermagnet": false, "largest_spin_moment_within_a_sphere_μB": 0.96, "best_other_order_less_best_altermagnet_meV_per_magnetic_atom": -208}, "structure": {"cell": {"a": 8.12, "c": 21.135}, "sites": [["Ce", "6b", 0, 0, 0], ["Au", "18e", 0.3215, 0, 0.25], ["Al", "6a", 0, 0, 0.25], ["Al", "36f", 0.0102, 0.2042, 0.1371]], "relaxed_in": "r²SCAN", "starting_structure": "a measured one from the Crystallography Open Database"}, "ground_state": {"method": "r²SCAN", "program": "dft", "energy_above_hull_meV_per_atom": 20, "magnetic_order": "antiferromagnetic", "kind_of_order_is_decided_in_this_method": false}, "notes_on_the_results": {"notes": ["In the calculated order, spins are opposed in 1/3 of the Ce–Ce pairs at 5.86 Å and in 2/3 at 8.12 Å. The real crystal's pattern can be another.", "It isn't an altermagnet, since a translation takes one spin's atoms to the other's, which makes the two spins' bands the same at every k-point. Of the orders that were searched, the best altermagnet lies 208 meV per Ce higher. That compares the best order of each sort on the structure and k-points of the search's rougher runs, and so leaves out what each gains by relaxing.", "The remaining notes are on the crystal's structure and ground state.", "The magnetic order is undecided, since the states that were compared may fill their orbitals differently."]}}